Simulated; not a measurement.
{"formula": "La2RhAu3Al4", "space_group": "P-4m2", "property": "optical response and colour of a metal", "method": {"name": "r²SCAN", "program": "dft", "known_error": "In our tests on 21 metals, its reflectance near 633 nm missed the measured one by 4 percentage points in the median, but by 19 to 28 in copper, TiN and AuAl₂, and in an earlier test by 38 in VN."}, "notes": ["The spectrum is that of independent particles, without local fields or spin–orbit coupling. The free electrons' damping isn't calculated, but taken as 0.1 eV. The transitions between bands are smeared by 0.1 eV, and their lifetimes, which would smooth peaks and dips, are left out.", "A reflectance is a flat surface's at normal incidence, and the colour is that of its mirror reflection in daylight. They and ε are means over polarisations. The film is free-standing and has that mean ε, and the sunlight is AM1.5G. The sphere is far smaller than the wavelength, and a value for a range is a mean over photon energy. The dip is the lowest clear local minimum from 390 to 750 nm, and its place is only rough.", "r²SCAN puts the filled d bands of Au too high, so any transitions from them begin too low, in a true metal by some tenths of an eV. r²SCAN misplaces the f levels of La, so the transitions from or to them are unreliable.", "The lowest plasmon is taken as the first energy at which ε₁ rises through zero with an ε₂ under 2, or under 5 if that zero is sharp. The strongest peak of energy loss can lie far higher. Over 8 eV ε₁ often grazes zero, so the plasmon can be many eV wide, and another zero could have counted. Its energy hasn't been tested against measurement."], "structure": {"cell": {"a": 4.402, "c": 10.463}, "sites": [["La", "2g", 0, 0.5, 0.247], ["Rh", "1a", 0, 0, 0], ["Au", "1b", 0.5, 0.5, 0], ["Au", "2g", 0, 0.5, 0.6339], ["Al", "1c", 0.5, 0.5, 0.5], ["Al", "1d", 0, 0, 0.5], ["Al", "2g", 0, 0.5, 0.8801]], "relaxed_in": "r²SCAN", "starting_structure": "a calculated one from the Alexandria database"}, "values": {"unscreened_plasma_energy_of_free_electrons_eV": 4.16, "least_unscreened_plasma_energy_over_polarisations_eV": 2.49, "polarisation_of_plasmon_and_onset": "across c", "lowest_plasmon_eV": 12.48, "interband_onset_eV": null, "reflectance_percent": {"450 nm": 51, "550 nm": 50, "633 nm": 54, "650 nm": 56}, "permittivity_at_633_nm": {"ε1": -3.4, "ε2": 13}, "dip_in_reflectance": {"wavelength_nm": 570, "reflectance_percent": 50}, "interband_ε2": {"0.5 eV": 71, "0.75 eV": 48, "1 eV": 33, "1.25 eV": 25, "1.5 eV": 17, "2 eV": 13, "3 eV": 7.6, "5 eV": 7.7}, "plasmonic_quality_−ε1/ε2_at_633_nm": 0.26, "colour_CIELAB": {"L*": 77, "a*": 0, "b*": 0, "C*": 0}, "sunlight_absorbed_by_an_opaque_piece_percent": 39, "daylight_through_a_10_nm_film_percent": 31, "width_of_hyperbolic_range_eV": 0.0, "absorption_of_a_small_sphere_in_water_um2_per_um3": {"400 to 700 nm": 23, "700 to 1350 nm": 6.2}, "mean_interband_ε2_from_800_to_2500_nm": 36}, "ground_state": {"method": "r²SCAN", "program": "dft", "energy_above_hull_meV_per_atom": 51, "magnetic_order": "none"}, "notes_on_the_results": {"notes": ["The free electrons' plasma energy is 4.16 eV (4.8 across c and 2.5 along c). The plasmon is given for light polarised across c, where the crystal conducts best. That polarisation's ε₁ first rises through zero at 3.25 eV, but with an ε₂ of 6.4 that is too damped to count as a plasmon. The lowest zero that is sharp, or has little loss, is the plasmon at 12.48 eV.", "Up to 8 eV, the mean ε₂ of the transitions between bands has a local peak of 9.4 at 4.3 eV. For light polarised across c, the ε₂ of the transitions between bands is already over 1 at 0.3 eV, the lowest energy that is looked at, so no onset is given. A clear window, in which it stays under 1 just above the plasmon, is looked for only where the plasmon lies under 5 eV.", "At 633 nm, depending on the polarisation, it reflects 51% across c and 59% along c, a contrast of 8 points.", "Between 0.5 and 5 eV, a small sphere of it in water absorbs with its most prominent peak at 3.09 eV, where its cross-section for each volume is 42 μm² per μm³ and ε is −1.9 + 6.6i for the polarisation that absorbs most. By 5 eV that cross-section has risen further, to 64. The sphere's plasmon needs ε₁ near −3.5 and a small ε₂.", "From 4.31 eV to 4.68 eV, ε₁ is negative for one polarisation and positive for another, and that is the widest of several such stretches. But to count as hyperbolic it has to be larger in size than ε₂ in both, and no such range is 0.05 eV wide. Within that stretch it comes nearest at 4.46 eV, where ε is −0.87 + 8.9i across c and 0.91 + 9.4i along c."]}, "run_times": {"this_property": ["r²SCAN single point with independent-particle optics (10 atoms, 294 k-points, 147-point k-mesh for the optics, 146 bands, k·p interpolation between the k-points): 93 s on 4 vCPUs (AMD EPYC)."]}}